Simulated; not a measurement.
{"formula": "YRh2In", "space_group": "P4/mmm", "property": "electric field gradients and quadrupole couplings", "method": {"name": "r²SCAN", "program": "dft", "known_error": "In our tests on 74 crystals, 83 quadrupole couplings of various elements lay typically 10% from the measured ones, and within 25% four times in five, though small ones can be far off."}, "notes": ["The gradients are for atoms at rest. Vzz is the tensor's principal value of largest size. A coupling is the size of eQVzz/h, for the isotope's tabulated quadrupole moment Q (Stone, IAEA, INDC(NDS)-0833, 2021).", "Spin–orbit coupling is left out, which can move the gradients at and beside In. In our tests it moved some heavy elements' by next to nothing, and Bi's in Bi₂Se₃ by over half."], "caution": "Some of these results are doubtful; see the notes after them.", "structure": {"cell": {"a": 3.352, "c": 6.455}, "sites": [["Y", "1a", 0, 0, 0], ["Rh", "2h", 0.5, 0.5, 0.2669], ["In", "1b", 0, 0, 0.5]], "relaxed_in": "r²SCAN", "starting_structure": "a calculated one from the Alexandria database"}, "values": {"sites": {"Y": {"Vzz_1e21_V_per_m2": -0.49, "asymmetry": 0.0}, "Rh": {"Vzz_1e21_V_per_m2": -2.75, "asymmetry": 0.0}, "In": {"Vzz_1e21_V_per_m2": -4.8, "asymmetry": 0.0, "Vzz_axis": "along c", "isotope": "115In", "quadrupole_coupling_size_MHz": 89.6, "highest_NQR_line_MHz": 14.9}}}, "ground_state": {"method": "r²SCAN", "program": "dft", "energy_above_hull_meV_per_atom": 96, "magnetic_order": "none"}, "notes_on_the_results": {"notes": ["By Löwdin's projections, In's p orbital along the axis of Vzz holds 0.80 electrons, and the two across it 0.69 each on average. These counts move charge from anions to cations, so they compare only between sites with like neighbours, and to about 0.03 electron. In our tests an imbalance of under 0.2 electron followed the gradient poorly.", "At Y and Rh, a coarser mesh of k-points may change the gradient by up to a quarter, or by 0.04 × 10²¹ V/m² where it is small.", "The remaining notes are on the crystal's structure and ground state.", "The crystal lies 96 meV per atom above another structure of this formula, one from the Materials Project in space group Fm-3m."]}, "run_times": {"this_property": ["r²SCAN single point with electric field gradients (4 atoms, 13,824 k-points): 17 s on 16 vCPUs (Intel Xeon).", "r²SCAN single point with electric field gradients (4 atoms, 5,202 k-points): 21 s on 4 vCPUs (Intel Xeon).", "r²SCAN single point (4 atoms, 2,744 k-points): 19 s on 4 vCPUs (Intel Xeon).", "Together these used 7.2 vCPU-minutes."]}}